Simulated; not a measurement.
{"formula": "Rb4OF2", "space_group": "Pbam", "property": "relaxed structure and formation energy", "method": {"name": "r²SCAN+rVV10", "program": "dft"}, "notes": ["A learned potential took the relaxation's first steps, and DFT finished it. No distortion of lower symmetry was looked for, except any that an order of spins or orbitals brings, so the crystal may be unstable against one.", "The hull is built from a list of measured and predicted phases of these elements, in the same method. Most of those were relaxed by a learned potential and then loosely by DFT, which in a few left the potential's cell as it was.", "A label such as Rb1 counts that element's sites, in the structure's order.", "The formation energy is relative to bcc Rb, O₂ molecules and F₂ molecules.", "Our list of phases has no other structure of this formula, so none was compared.", "The gap in r²SCAN+rVV10 is typically 20 to 30% too narrow, by our tests."], "values": {"formation_energy_eV_per_atom": -2.133, "energy_above_hull_meV_per_atom": 15, "cohesive_energy_eV_per_atom": 3.27, "band_gap_eV": 1.98, "gap_is_direct": false, "least_direct_gap_eV": 2.08, "density_g_per_cm3": 3.97, "volume_Å3_per_atom": 23.66, "magnetic_order": "none", "dimensions_of_bonding": 3, "is_polar": false, "nearest_neighbours_Å": {"Rb–O": 2.65, "Rb–F": 2.83}, "neighbours": {"Rb1": "1 O at 2.65 Å and 4 F at 2.83 Å [RbOF₄ square pyramid]", "Rb2": "2 O at 2.72 Å and 3 F (1 at 2.87, 1 at 2.90 and 1 at 3.33 Å) [distorted RbO₂F₃ trigonal bipyramid]", "O": "6 Rb (2 at 2.65 and 4 at 2.72 Å)", "F": "7 Rb (6 at 2.83 to 2.90 and 1 at 3.33 Å)"}, "shortest_distances_of_other_pairs_Å": {"Rb–Rb": 3.54}, "lowest_mixture_of_other_formulas": [{"formula": "RbF", "space_group": "Fm-3m", "share_of_atoms": 0.571, "formation_energy_eV_per_atom": -2.916, "structure_is_from": "the Materials Project"}, {"formula": "Rb2O", "space_group": "Fm-3m", "share_of_atoms": 0.429, "formation_energy_eV_per_atom": -1.123, "structure_is_from": "the Materials Project"}], "energy_above_that_mixture_meV_per_atom": 15}, "structure": {"cell": {"a": 6.962, "b": 11.497, "c": 4.138}, "sites": [["Rb", "4g", 0.1416, 0.2137, 0], ["Rb", "4h", 0.2453, 0.9598, 0.5], ["O", "2a", 0, 0, 0], ["F", "4h", 0.0838, 0.6875, 0.5]], "relaxed_in": "r²SCAN+rVV10", "before_relaxation": {"source": "a calculated one from the Alexandria database", "space_group": "Pbam", "cell": {"a": 7.142, "b": 12.231, "c": 4.173}, "sites": [["Rb", "4g", 0.1386, 0.2075, 0], ["Rb", "4h", 0.2443, 0.9632, 0.5], ["O", "2a", 0, 0, 0], ["F", "4h", 0.0785, 0.6831, 0.5]]}}, "notes_on_the_results": {"notes": ["The relaxed crystal is itself among the listed phases, one from Alexandria.", "No moments survive from a start with parallel spins.", "The band gap is indirect, from the zone-boundary point k = (0, 0, 0.5) to Γ. The least direct gap lies at Γ. Here k is in the reciprocal axes of the conventional cell."], "on_the_method": {"known_error": "On compounds with a large volume per atom in our tests, it missed measured formation enthalpies by 0.06 eV per atom and volumes by 1.7% on average. Its competing phases and elements may have used any of our builds. Put on one zero, their energies agreed within 0.13 meV per atom in nine of ten, but about one magnetic run in fifty ended in another state."}}, "run_times": {"relaxation_and_ground_state": ["The learned potential PET-MAD, first guess at the structure, which DFT may not use (14 atoms): 13 s on 4 vCPUs (AMD EPYC).", "r²SCAN+rVV10 single point, 2 runs (14 atoms): 20 s (24 k-points, spin-polarised) and 21 s (112 k-points) on 4 vCPUs (Intel Xeon).", "r²SCAN+rVV10 relaxation (14 atoms, 24 k-points, 6 steps): 18 s on 4 vCPUs (Intel Xeon).", "r²SCAN+rVV10 single point with band energies (14 atoms, 30 k-points, bands at 67 k-points): 5 s on 16 vCPUs (AMD EPYC).", "r²SCAN+rVV10 single point with band energies (14 atoms, 30 k-points, bands at 21 k-points): 13 s on 4 vCPUs (Intel Xeon).", "Together these used 7.0 vCPU-minutes."]}}